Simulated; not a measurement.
{"formula": "C11H13N3O9Zn", "space_group": "P-1", "property": "band gap under pressure", "method": {"name": "r²SCAN+rVV10, from cells of slightly less and more volume with the shape and atoms relaxed, at 0 K", "program": "dft", "known_error": "In our tests of r²SCAN on nine mostly stiff crystals without moments, the gap's dE/d ln V was on average 1.0 eV from the measured one and its dE/dP 7 meV per GPa, though a soft crystal's error per GPa can be many times that."}, "notes": ["Its molecules, chains or layers are only weakly bound to one another, so the modulus, and any slope per GPa, is rough.", "The remaining notes are on the crystal's structure and ground state.", "The gap in r²SCAN+rVV10 is typically 20 to 30% too narrow, by our tests."], "caution": "Some of these results are doubtful; see the notes after them.", "structure": {"cell": {"a": 7.397, "b": 9.653, "c": 10.677, "alpha": 83, "beta": 74.62, "gamma": 71.84}, "sites": [["N", "2i", 0.0704, 0.416, 0.3218], ["N", "2i", 0.1715, 0.351, 0.4123], ["N", "2i", 0.3787, 0.422, 0.2541], ["H", "2i", 0.1205, 0.836, 0.4829], ["H", "2i", 0.1114, 0.9886, 0.1989], ["H", "2i", 0.1031, 0.2987, 0.4923], ["H", "2i", 0.1023, 0.0357, 0.5848], ["H", "2i", 0.1141, 0.2629, 0.8521], ["H", "2i", 0.1645, 0.7778, 0.3447], ["H", "2i", 0.1668, 0.5154, 0.1391], ["H", "2i", 0.1756, 0.5251, 0.6832], ["H", "2i", 0.1915, 0.8844, 0.6553], ["H", "2i", 0.3314, 0.3693, 0.6784], ["H", "2i", 0.3621, 0.9794, 0.446], ["H", "2i", 0.4665, 0.3084, 0.4249], ["H", "2i", 0.4716, 0.1634, 0.1548], ["Zn", "2i", 0.3909, 0.5152, 0.8461], ["C", "2i", 0.0843, 0.7505, 0.8963], ["C", "2i", 0.0925, 0.1378, 0.0332], ["C", "2i", 0.1715, 0.0067, 0.0963], ["C", "2i", 0.1741, 0.161, 0.9018], ["C", "2i", 0.1998, 0.4583, 0.2276], ["C", "2i", 0.3267, 0.8972, 0.0284], ["C", "2i", 0.3322, 0.0539, 0.834], ["C", "2i", 0.3559, 0.3545, 0.3711], ["C", "2i", 0.408, 0.7572, 0.0987], ["C", "2i", 0.407, 0.921, 0.8972], ["C", "2i", 0.4199, 0.086, 0.6959], ["O", "2i", 0.0611, 0.8006, 0.4257], ["O", "2i", 0.1485, 0.6323, 0.9602], ["O", "2i", 0.1677, 0.7737, 0.7814], ["O", "2i", 0.201, 0.9387, 0.5702], ["O", "2i", 0.3086, 0.4718, 0.6948], ["O", "2i", 0.3573, 0.7472, 0.2199], ["O", "2i", 0.3513, 0.1984, 0.6355], ["O", "2i", 0.4215, 0.016, 0.3574], ["O", "2i", 0.4684, 0.348, 0.9687]], "relaxed_in": "r²SCAN+rVV10", "starting_structure": "a measured one from the Crystallography Open Database"}, "values": {"gap_slope_with_pressure_meV_per_GPa": -42.5, "gap_slope_with_log_volume_eV": 0.68, "least_direct_gap_slope_with_log_volume_eV": 0.94, "hydrostatic_bulk_modulus_GPa": 16.1}, "ground_state": {"method": "r²SCAN+rVV10", "program": "dft", "energy_above_hull_meV_per_atom": 154, "band_gap_eV": 3.67, "magnetic_order": "none"}, "notes_on_the_results": {"notes": ["With 2% less and more volume (steps of 0.02 in ln V), and the shape and atoms relaxed, the pressure changes by +0.36 and −0.29 GPa, which is a bulk modulus of 16.1 GPa. Each 1% of volume changes a by 0.42%, b by 0.31% and c by 0.62%, and the angles too.", "The r²SCAN+rVV10 gap changes by −13 meV when squeezed and by +15 meV when stretched, so dE/d ln V is 0.68 eV and dE/dP is −42.5 meV per GPa.", "The least direct gap changes by −19 meV when squeezed and by +19 meV when stretched, so its dE/d ln V is 0.94 eV and its dE/dP is −58.5 meV per GPa.", "A slope of under 1 eV in the volume is within the method's error, so even its sign is unsure.", "The remaining notes are on the crystal's structure and ground state.", "Its volume ends 6% smaller than in the measured structure from which it began. The calculation leaves out thermal and zero-point expansion."]}, "run_times": {"this_property": ["r²SCAN+rVV10 relaxation in a fixed cell, 9 runs (74 atoms, 60 k-points): from 45 s (6 steps) to 4.5 min (9 steps) on 16 vCPUs, summing to 21 min.", "r²SCAN+rVV10 single point with band energies, 3 runs (74 atoms, 18 k-points, bands at 38 k-points): 27 to 38 s each on 16 vCPUs (Intel Xeon), summing to 99 s.", "Together these used 6.0 vCPU-hours."]}}